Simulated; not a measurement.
{"series": "Ions by the loss of CO from Mo(cod)(CO)ₙ, in the gas", "what_changes": "the number of CO ligands, n", "about": "These values are gathered from the members' own records, and the series may have further members that aren't given here. A pair of members is compared in the methods that have both. The methods disagree on it if two put it in opposite orders, each by more than any stated margin, and it's otherwise too close to tell if one is within that margin. Signs are counted likewise. A percentage is null where the mean size is within the margin. Agreement between methods doesn't show that they're right.", "quantities": [{"quantity": "the threshold at 0 K of dissociative ionisation, in eV", "methods_and_checks": ["A threshold is the least energy that an electron has to bring for the parts at rest, with no barrier or resonance calculated, and a negative one means that the step gives out energy. Single points in PySCF, in a triple-zeta basis with diffuse functions (quadruple zeta for CCSD(T)), on ωB97X-D3(BJ) structures, with a shared spin–orbit shift and, unless the value is vertical, zero-point energy. A member may never have been made. Each ion has the lowest form that any start reached. Other isomers weren't searched for, and may lie lower. The check that follows covers only the members that are marked as within it. On 16 measured thresholds of dissociative ionisation (of halomethanes, three hydrides and three carbonyls), ωB97M-V is off by a mean of 0.25 eV (2.1%), which passes the limit of 3% that was set beforehand, as do its trends."], "members": [{"member": "e⁻ + Mo(cod)(CO) → Mo(cod)⁺ + CO + 2 e⁻", "note": "The methods disagree on the spin of Mo(cod)⁺: the doublet is lower in B2GP-PLYP-D3(BJ), by up to 0.03 eV. The relaxed Mo(cod)⁺ is taken as the quartet in every method. ωB97M-V lies 0.31 eV outside the other functionals' range for this value, so the main value is unsure. In smaller compounds of transition metals where it did so, CCSD(T) usually lay towards the others.", "ωB97M-V": 7.45, "PBE0-D3(BJ)": 7.76, "r²SCAN-D4": 7.94, "B2GP-PLYP-D3(BJ)": 8.05}, {"member": "e⁻ + Mo(cod)(CO)2 → Mo(cod)(CO)⁺ + CO + 2 e⁻", "note": "ωB97M-V lies 0.33 eV outside the other functionals' range for this value, so the main value is unsure. In smaller compounds of transition metals where it did so, CCSD(T) usually lay towards the others.", "ωB97M-V": 7.5, "PBE0-D3(BJ)": 7.83, "r²SCAN-D4": 7.96, "B2GP-PLYP-D3(BJ)": 8.02}, {"member": "e⁻ + Mo(cod)(CO)3 → Mo(cod)(CO)2⁺ + CO + 2 e⁻", "note": "ωB97M-V lies 0.41 eV outside the other functionals' range for this value, so the main value is unsure. In smaller compounds of transition metals where it did so, CCSD(T) usually lay towards the others.", "ωB97M-V": 8.01, "PBE0-D3(BJ)": 8.42, "r²SCAN-D4": 8.66, "B2GP-PLYP-D3(BJ)": 8.6}, {"member": "e⁻ + Mo(cod)(CO)4 → Mo(cod)(CO)3⁺ + CO + 2 e⁻", "note": "ωB97M-V lies 0.44 eV outside the other functionals' range for this value, so the main value is unsure. In smaller compounds of transition metals where it did so, CCSD(T) usually lay towards the others.", "ωB97M-V": 8.1, "PBE0-D3(BJ)": 8.55, "r²SCAN-D4": 8.67, "B2GP-PLYP-D3(BJ)": 8.74}], "agreement": {"margin": 0.05, "all methods": {"on_each_member's_sign": {"agree": 4, "disagree": 0}, "on_each_pair's_order": {"agree": 4, "disagree": 0, "too_close_to_tell": 2}}, "PBE0-D3(BJ) against ωB97M-V": {"on_each_member's_sign": {"agree": 4, "disagree": 0}, "on_each_pair's_order": {"agree": 5, "disagree": 0, "too_close_to_tell": 1}, "mean_difference": 0.375, "mean_absolute_difference_as_percent_of_the_mean_size": 4.8, "mean_absolute_difference_in_changes_between_members_as_percent_of_their_mean_size": 20.3}, "r²SCAN-D4 against ωB97M-V": {"on_each_member's_sign": {"agree": 4, "disagree": 0}, "on_each_pair's_order": {"agree": 4, "disagree": 0, "too_close_to_tell": 2}, "mean_difference": 0.543, "mean_absolute_difference_as_percent_of_the_mean_size": 7.0, "mean_absolute_difference_in_changes_between_members_as_percent_of_their_mean_size": 26.4}, "B2GP-PLYP-D3(BJ) against ωB97M-V": {"on_each_member's_sign": {"agree": 4, "disagree": 0}, "on_each_pair's_order": {"agree": 5, "disagree": 0, "too_close_to_tell": 1}, "mean_difference": 0.588, "mean_absolute_difference_as_percent_of_the_mean_size": 7.6, "mean_absolute_difference_in_changes_between_members_as_percent_of_their_mean_size": 15.0}}}, {"quantity": "the threshold at 0 K of dissociative attachment, with the electron on what remains, in eV", "methods_and_checks": ["A threshold is the least energy that an electron has to bring for the parts at rest, with no barrier or resonance calculated, and a negative one means that the step gives out energy. Single points in PySCF, in a triple-zeta basis with diffuse functions (quadruple zeta for CCSD(T)), on ωB97X-D3(BJ) structures, with a shared spin–orbit shift and, unless the value is vertical, zero-point energy. A member may never have been made. Each ion has the lowest form that any start reached. Other isomers weren't searched for, and may lie lower. Thresholds of attachment aren't checked against measurements."], "members": [{"member": "e⁻ + Mo(cod)(CO) → Mo(cod)⁻ + CO", "note": "The methods disagree on the spin of Mo(cod)⁻: the quartet is lower in PBE0-D3(BJ) and B2GP-PLYP-D3(BJ), by up to 0.04 eV. The relaxed Mo(cod)⁻ is taken as the doublet in every method. In ωB97M-V, Mo(cod)⁻ is a mixture of spins (⟨S²⟩ is 1.46, against 0.75 for a pure doublet), and no energy is corrected for that.", "ωB97M-V": 0.9, "PBE0-D3(BJ)": 1.11, "r²SCAN-D4": 1.14, "B2GP-PLYP-D3(BJ)": 1.34}, {"member": "e⁻ + Mo(cod)(CO)2 → Mo(cod)(CO)⁻ + CO", "note": "In the reference determinant of B2GP-PLYP-D3(BJ), Mo(cod)(CO)⁻ is a mixture of spins (⟨S²⟩ is 1.05, against 0.75 for a pure doublet), which makes B2GP-PLYP-D3(BJ) less sure.", "ωB97M-V": 0.9, "PBE0-D3(BJ)": 1.16, "r²SCAN-D4": 1.13, "B2GP-PLYP-D3(BJ)": 1.33}, {"member": "e⁻ + Mo(cod)(CO)3 → Mo(cod)(CO)2⁻ + CO", "ωB97M-V": 0.77, "PBE0-D3(BJ)": 0.93, "r²SCAN-D4": 1.02, "B2GP-PLYP-D3(BJ)": 0.96}, {"member": "e⁻ + Mo(cod)(CO)4 → Mo(cod)(CO)3⁻ + CO", "ωB97M-V": 0.18, "PBE0-D3(BJ)": 0.19, "r²SCAN-D4": 0.1, "B2GP-PLYP-D3(BJ)": 0.19}], "agreement": {"margin": 0.05, "all methods": {"on_each_member's_sign": {"agree": 4, "disagree": 0}, "on_each_pair's_order": {"agree": 5, "disagree": 0, "too_close_to_tell": 1}}, "PBE0-D3(BJ) against ωB97M-V": {"on_each_member's_sign": {"agree": 4, "disagree": 0}, "on_each_pair's_order": {"agree": 5, "disagree": 0, "too_close_to_tell": 1}, "mean_difference": 0.16, "mean_absolute_difference_as_percent_of_the_mean_size": 23.3, "mean_absolute_difference_in_changes_between_members_as_percent_of_their_mean_size": 34.9}, "r²SCAN-D4 against ωB97M-V": {"on_each_member's_sign": {"agree": 4, "disagree": 0}, "on_each_pair's_order": {"agree": 5, "disagree": 0, "too_close_to_tell": 1}, "mean_difference": 0.16, "mean_absolute_difference_as_percent_of_the_mean_size": 29.1, "mean_absolute_difference_in_changes_between_members_as_percent_of_their_mean_size": 43.7}, "B2GP-PLYP-D3(BJ) against ωB97M-V": {"on_each_member's_sign": {"agree": 4, "disagree": 0}, "on_each_pair's_order": {"agree": 5, "disagree": 0, "too_close_to_tell": 1}, "mean_difference": 0.268, "mean_absolute_difference_as_percent_of_the_mean_size": 38.9, "mean_absolute_difference_in_changes_between_members_as_percent_of_their_mean_size": 66.8}}}]}